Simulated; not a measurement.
{"what": "Modifying a surface, as before an etch: added Cl, on bare Mo(100)", "coverage": "8 Cl atoms in the cell, which is 10.1 per nm², or 1 for each (1×1) cell of the unreconstructed face", "series": "The coverage changes, through 1, 2, 4, 6, 8, 12 and 16 in the cell.", "method": "Plane-wave PAW DFT in our DFT code, with a smooth cutoff centred on 570 eV, a shifted 4×4 mesh, a dipole correction, and Gaussian smearing of 0.2 eV, extrapolated to zero. Slabs and gases were relaxed in r²SCAN+rVV10. RPBE and rev-vdW-DF2 are single points on the r²SCAN+rVV10 structures and lattice, and of those only rev-vdW-DF2 has dispersion. The cell keeps the untreated lattice, so a modified layer can be strained. Energies have no zero-point, thermal or spin–orbit terms, and none is a barrier. Each slab's energy had a search for lower electronic states, spin-polarised ones included. Each gas is the lowest of a few shapes, in each functional's own lowest spin, which needn't be the measured ground state.", "starting_surface": "Mo₅₆, over 79.1 Å². The slab was cut from the bulk crystal, with 7 atomic layers. The lowest 2 are held at the bulk's places. It lacks any reconstruction that needs a larger cell or another number of atoms, which the real clean face can have.", "search": "Basin hopping with short anneals, on the learned potentials PET-MAD-XS and PET-MAD-S (1.6), which have no spin, tried 17,985 structures, with the added atoms on the surface, in its bonds and beneath it. The lowest structures at a lower coverage (repeated at other sites), at a neighbouring coverage (after a further search) and with other added elements were also tried here, first on a learned potential. The surface's own atoms could move, but none was added or lost. A structure didn't count if a molecule had come off, if two like added atoms had bonded, if one lay among the held atoms, or if it stood over 6 Å above the starting top. DFT calculated 11 of them and relaxed 6, with PET-MAD-S choosing the optimiser's steps. The lowest in this cell needn't be the real surface's form, nor one that it can reach.", "known_errors": "This kind's check against measurements passed for structures, and missed for energies and levels. In r²SCAN+rVV10, 25 bond lengths of adatoms on metals, Si and Ge were off by a mean 1.3% (0.03 Å), and the commonest site was right in all 30 layers, though for I on Ni(100) the lowest structure was a rebuilt one, and not the measured overlayer. It overbound H, O, Cl and I on metals by a mean 12% of the bond to the free atom (0.41 eV in 14 cases, against a mark of 8%), and by 28% in the four with a halogen. On those 14, rev-vdW-DF2 erred by 12% and RPBE by 5%. They take the lowest calculated coverage, which can be below the measured one. In r²SCAN+rVV10, eight changes of a work function, ionisation energy or electron affinity were off by a mean 38% (0.51 eV, against a mark of 25%), and 11 of 12 measured signs were right. The largest error was 87% (2.6 eV), for O on diamond, where the search found a rebuilt layer that the real surface needn't have. Against nine measured enthalpies of reactions among main-group gases, the bare electronic energies were off by a mean 2% (0.16 eV) in r²SCAN+rVV10, 8% in RPBE, 5% in rev-vdW-DF2 and 2% in HSE06. Against four of tungsten's fluorides, which also lack spin–orbit coupling, r²SCAN+rVV10 overbound by a mean 7% (0.9 eV). Removal energies haven't been checked against measurements, and aren't etch rates. They can jump by several eV between coverages, with how well the hole heals. Of about 1,600 whose remaining atoms another calculation also reached, a fifth were over 10% lower with the rest in its lowest known form. RPBE's removal energies can be far below the others'. In one test each on Si, TiN and HfO₂, relaxing the slabs in RPBE at its own volume raised them by 1, 5 and 19% (up to 0.65 eV), which closed under a fifth of that difference. A second search, twice as hard and from another seed, ended over 0.05 eV a cell above or below the first in 3 of 78 plain overlayers, and in 33 of 76 rebuilt layers. Those 33 differed by a median 3% of the mean reaction energy (0.04 eV), and four by over 10%. On the same structures and one k-point, VASP differed from our DFT code by a mean 0.7% in both 173 reaction energies (0.01 eV) and 100 removal energies (0.03 eV). ", "doubts": ["Some of these results are doubtful; see the notes after them."], "lowest_structure_in_r²SCAN+rVV10": "The added atoms lie on the surface, and break none of its back bonds.", "reaction_energies_eV (negative is downhill)": [{"reaction": "1/2 Cl₂(g) → Cl(surface)", "mean_from_the_starting_surface": {"r²SCAN+rVV10": -3.05, "RPBE": -2.28, "rev-vdW-DF2": -2.83}, "methods_on_its_sign": "they agree", "mean_from_6_to_8_in_the_cell": {"r²SCAN+rVV10": -2.37, "RPBE": -1.42, "rev-vdW-DF2": -2.24}}, {"reaction": "Cl(g) → Cl(surface)", "mean_from_the_starting_surface": {"r²SCAN+rVV10": -4.36, "RPBE": -3.58, "rev-vdW-DF2": -4.24}, "methods_on_its_sign": "they agree"}, {"reaction": "HCl(g) → Cl(surface) + 1/2 H₂(g)", "mean_from_the_starting_surface": {"r²SCAN+rVV10": -2.09, "RPBE": -1.38, "rev-vdW-DF2": -1.97}, "methods_on_its_sign": "they agree"}], "taking_off_an_atom": {"about": "The energy to take one atom of the surface into the gas, alone or with ligands from within 5 Å. PET-MAD-S ranked up to 12 unlike atoms that have enough within that reach, mostly with only their own and the nearest others, and DFT relaxed what the easiest of those left behind. That had no further search, so each value is an upper bound on its reaction's energy in this cell. A lone atom was taken from a modified site. Bonds and moves are net changes, since a like atom can drop into the hole. Only these products were tried.", "from_this_surface": [{"leaves_as": "Mo(g)", "its_unpaired_electrons_in_r²SCAN+rVV10": 6, "energy_eV": {"r²SCAN+rVV10": 6.61, "RPBE": 6.28, "rev-vdW-DF2": 7.46}, "methods_on_the_sign": "they agree", "bonds_cut": {"Mo–Mo": 4, "Mo–Cl": 2}, "net_bonds_gained_by_the_rest": {"Mo–Cl": 4, "Mo–Mo": 2}, "atoms_tried": 1, "largest_move_of_the_rest_Å": 1.34, "doubts": ["Some of these results are doubtful; see the notes after them."], "with_the_rest_in_its_lowest_known_form": {"about": "Another calculation reached a lower structure of the remaining atoms, by taking MoCl₄ off the surface with added Cl (12 in the cell). Getting there from this one may take several hops, which weren't calculated.", "energy_eV": {"r²SCAN+rVV10": 6.25, "RPBE": 6.07, "rev-vdW-DF2": 7.15}, "doubts": ["Some of these results are doubtful; see the notes after them."], "notes_on_the_results": {"doubts": ["It's magnetic in r²SCAN+rVV10 (11.7 μB over all atoms) but hardly or not at all in RPBE, so that may be r²SCAN's known excess of magnetism."]}}, "notes_on_the_results": {"doubts": ["It's magnetic in r²SCAN+rVV10 (12.2 μB over all atoms) but hardly or not at all in RPBE, so that may be r²SCAN's known excess of magnetism."]}}, {"leaves_as": "MoCl₄(g)", "its_unpaired_electrons_in_r²SCAN+rVV10": 2, "energy_eV": {"r²SCAN+rVV10": 6.67, "RPBE": 3.47, "rev-vdW-DF2": 6.66}, "methods_on_the_sign": "they agree", "bonds_cut": {"Mo–Mo": 4, "Mo–Cl": 6}, "net_bonds_gained_by_the_rest": {"Mo–Cl": 1}, "its_ligands": "It had 2 of its 4 ligands, and took 2 from other atoms.", "atoms_tried": 2, "largest_move_of_the_rest_Å": 1.99, "doubts": ["Some of these results are doubtful; see the notes after them."], "notes_on_the_results": {"doubts": ["It's magnetic in r²SCAN+rVV10 (11.9 μB over all atoms) but hardly or not at all in RPBE, so that may be r²SCAN's known excess of magnetism."]}}, {"leaves_as": "MoCl₅(g)", "its_unpaired_electrons_in_r²SCAN+rVV10": 1, "energy_eV": {"r²SCAN+rVV10": 9.16, "RPBE": 5.36, "rev-vdW-DF2": 8.7}, "methods_on_the_sign": "they agree", "bonds_cut": {"Mo–Mo": 4, "Mo–Cl": 8}, "its_ligands": "It had 2 of its 5 ligands, and took 3 from other atoms.", "atoms_tried": 2, "largest_move_of_the_rest_Å": 0.4, "doubts": ["Some of these results are doubtful; see the notes after them."], "notes_on_the_results": {"doubts": ["It's magnetic in r²SCAN+rVV10 (11.8 μB over all atoms) but hardly or not at all in RPBE, so that may be r²SCAN's known excess of magnetism."]}}], "from_the_starting_surface": [{"leaves_as": "Mo(g)", "its_unpaired_electrons_in_r²SCAN+rVV10": 6, "energy_eV": {"r²SCAN+rVV10": 6.42, "RPBE": 5.95, "rev-vdW-DF2": 7.12}, "methods_on_the_sign": "they agree", "bonds_cut": {"Mo–Mo": 6}, "atoms_tried": 3, "largest_move_of_the_rest_Å": 0.22, "doubts": ["Some of these results are doubtful; see the notes after them."], "notes_on_the_results": {"doubts": ["It's magnetic in r²SCAN+rVV10 (11.4 μB over all atoms) but hardly or not at all in RPBE, so that may be r²SCAN's known excess of magnetism."]}}]}, "the_modified_layer": {"about": "All in r²SCAN+rVV10, as means over each group. For the surface's own atoms, two numbers are the values before and after the modification. Bonds are judged by distance. A back bond joins two of the starting surface's atoms, other than H and terminal groups, and counts as broken once it's 25% longer or another atom has gone into it. ICOHP (more negative for a stronger covalent bond, and not a bond energy) and the bond order ICOBI come from our DFT code's own, still provisional projection, and compare only between bonds of the same elements. Bader's charges are left out where their basins are in doubt. Löwdin's depend on the projection, and show only trends.", "added_atoms": [{"atoms": "8 Cl, bonded to 2 Mo", "height_over_those_Å": 1.84, "Bader_charge_e": -0.54, "Löwdin_charge_e": -0.21, "Cl–Mo": {"length_Å": 2.424, "ICOHP_eV": -2.95, "ICOBI": 0.44}}], "lowest_and_highest_added_atom_over_the_starting_top_Å": [1.91, 1.91], "mean_distance_to_the_nearest_like_added_atom_Å": {"Cl": 3.14}, "the_surface's_atoms": [{"atoms": "8 Mo, bonded to 2 Cl of the added atoms", "rise_Å": 0.06, "Bader_charge_e": [-0.1, 0.51], "change_of_Löwdin_charge_e": 0.26, "size_of_the_Hirshfeld_moment_μB": [0, 0.1], "back_bonds_an_atom": {"before": 6.0, "kept": 6.0}, "kept_back_bonds": {"to": "Mo", "length_Å": [2.713, 2.847], "ICOHP_eV": [-2.18, -1.75], "ICOBI": [0.605, 0.476]}}], "broken_back_bonds_in_the_cell": 0, "the_cell's_net_and_summed_absolute_moments_μB": {"before": [6.67, 10.8], "after": [7.56, 12.4], "note": "9.4 of that last sum lies on the held atoms at the slab's back, and not in the modified layer."}}, "levels_eV": {"work_function_before_and_after": {"r²SCAN+rVV10": [4.15, 5.23], "RPBE": [3.91, 4.98], "rev-vdW-DF2": [4.36, 5.29]}, "its_change": {"r²SCAN+rVV10": 1.08, "RPBE": 1.07, "rev-vdW-DF2": 0.93}}, "other_structures": {"others_that_r²SCAN+rVV10_relaxed_to_within_0.01_to_0.2_eV_a_cell": 0, "some_with_other_sites_or_bonds (which needn't be the next lowest)": [{"r²SCAN+rVV10_energy_above_this_one_eV_a_cell": 0.22, "added_atoms": "4 Cl bonded to 2 Mo; 4 Cl bonded to 4 Mo. Broken bonds of the surface's own: 2. New ones: 2."}]}, "structure": {"about": "Relaxed in r²SCAN+rVV10, in Cartesian Å, and without its 32 deepest atoms.", "cell": [[8.893, 0.0, 0.0], [0.0, 8.893, 0.0], [0.0, 0.0, 29.0]], "added": ["Cl 5.56 3.34 13.21", "Cl 7.78 1.11 13.21", "Cl 1.11 3.34 13.21", "Cl 3.34 1.11 13.21", "Cl 3.34 5.56 13.21", "Cl 5.56 7.78 13.21", "Cl 7.78 5.56 13.21", "Cl 1.11 7.78 13.21"], "others": ["Mo 0.00 6.67 11.36", "Mo 0.00 2.22 11.36", "Mo 2.22 0.00 11.36", "Mo 2.22 4.45 11.36", "Mo 4.45 2.22 11.36", "Mo 4.45 6.67 11.36", "Mo 6.67 4.45 11.36", "Mo 6.67 0.00 11.36", "Mo 0.00 0.00 9.83", "Mo 8.89 4.45 9.83", "Mo 2.22 2.22 9.83", "Mo 2.22 6.67 9.83", "Mo 4.45 4.45 9.83", "Mo 4.45 0.00 9.83", "Mo 6.67 6.67 9.83", "Mo 6.67 2.22 9.83", "Mo 8.89 2.22 8.27", "Mo 8.89 6.67 8.27", "Mo 2.22 4.45 8.27", "Mo 2.22 0.00 8.27", "Mo 4.45 6.67 8.27", "Mo 4.45 2.22 8.27", "Mo 6.67 0.00 8.27", "Mo 6.67 4.45 8.27"]}, "notes_on_the_results": {"doubts": ["It's magnetic in r²SCAN+rVV10 (12.4 μB over all atoms) but hardly or not at all in RPBE, so that may be r²SCAN's known excess of magnetism.", "Of the starting surface: It's magnetic in r²SCAN+rVV10 (10.8 μB over all atoms) but hardly or not at all in RPBE, so that may be r²SCAN's known excess of magnetism."]}, "run_times": ["r²SCAN+rVV10 relaxation of the starting surface in our DFT code, with other functionals' single points (56 atoms): 2,791 s on 32 vCPUs (AMD EPYC).", "r²SCAN+rVV10 relaxations of a gas in our DFT code, with other functionals' single points, 7 runs (1 to 6 atoms): 29 to 924 s each on 8 vCPUs (AMD EPYC, Intel Xeon).", "relaxations with the treatment undone, on the learned potential PET-MAD-S (1.6): 18 s on 32 vCPUs (AMD EPYC 9755).", "r²SCAN+rVV10 relaxations of the surfaces that products leave behind, in our DFT code, with other functionals' single points, 2 runs (55 to 59 atoms): 1,841 to 14,791 s each on 32 vCPUs (AMD EPYC, Intel Xeon).", "basin hopping on the learned potentials PET-MAD-XS and PET-MAD-S (1.6), 3 runs (64 atoms): 537 to 1,434 s each on 16 vCPUs (AMD EPYC).", "r²SCAN+rVV10 relaxations of a coverage's candidates in our DFT code, with other functionals' single points (64 atoms): 5,645 s on 32 vCPUs (AMD EPYC).", "relaxations with a learned potential, and not DFT, 2 runs (64 atoms): 1 to 2 s each on one shared H100."]}